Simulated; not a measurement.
{"subject": "Diffusion of one Ti adatom on Cu(110) under 3% of biaxial compression", "series": ["Adatoms on Cu(110) under 3% of biaxial compression, in which the adatom changes", "Ti adatoms on Cu(110), under strain, in which the biaxial strain changes"], "substrate": "The cell has Cu₈₄ and one adatom, in 9.77 × 10.36 Å at 90°, and is 23.1 Å high. It was cut from the fcc crystal (a = 3.561 Å in r²SCAN+rVV10), with close-packed rows along x, and its lowest 36 atoms are held. The clean slab was relaxed in each semilocal method, also from one random shake, which found nothing lower by over 0.02 eV. No other reconstruction was tried, whatever the real face does.", "method": {"r²SCAN+rVV10": "Plane-wave PAW in the DFT code, with a cutoff of 450 eV (the middle of a smooth one), 3 × 3 k-points centred on Γ, Gaussian smearing of 0.15 eV extrapolated to zero, and a dipole correction. Spin is collinear, with a free moment. Each site and saddle is converged to 0.03 eV/Å on DFT's own forces, and each saddle's DFT curvature along its path is negative or nearly zero, unless a doubt says otherwise. Forces had an SCF tolerance of 1e-6 eV an atom, which is looser than the default. Each energy had the default, and the program's search for lower electronic states.", "PBEsol": "Converged in the same way at its own lattice constant (+0.1%), with a cutoff of 420 eV. Its points began at r²SCAN+rVV10's, and it had no search of its own for other sites or paths.", "RPBE": "Converged in the same way at its own lattice constant (+3.2%), with a cutoff of 420 eV. r²SCAN+rVV10's points didn't give its barriers, so it had a search of its own, from those paths.", "search": "The learned potential PET-MAD-S v1.6.0 and then PET-OMat-S v1.0.0, corrected to this case's 25 r²SCAN+rVV10 points, proposed the structures. From 6 unlike places it found 1 site and traced 2 paths between sites, and 2 exchanges with one surface atom, of which DFT followed the lowest if it came within about 0.6 eV of the hops. Every energy here is DFT's, but which sites a saddle joins, and the stability of each point in other directions, rest on that corrected potential.", "left_out": "The energies have no zero-point or thermal part, and no spin–orbit coupling. The cell is neutral, and the surface has no defects but those named."}, "known_errors": ["No measurement on a strained, capped, alloyed or partly covered metal was compared. Against 87 measured barriers on flat faces, mostly of metals, r²SCAN+rVV10's median error is 26% (0.08 eV), more often too high than too low, which misses our mark of 20%. Between cases that share an adatom or a substrate and differ by over 0.1 eV, it has the right order in 169 of 186 pairs, with a mean error of 47% of the mean difference. The measurements have errors too, and those of different laboratories sometimes differ severalfold. On the 67 that all three have, the median errors are 25% in r²SCAN+rVV10, 26% in PBEsol and 19% in RPBE.", "Against 26 measured adsorption energies of metal atoms, nearly all on metals, r²SCAN+rVV10's median error is 26% (0.53 eV; always guessing the measured median gives 15%), and it binds too strongly in 21. That misses our mark of 10%.", "A harder search from other starts, begun on another potential, was made for 24 random cases of this sort. It changed none of 31 barriers by over 0.03 eV, and 2 more had a value in only one of the searches. Rearranged structures are only met by chance, and it met one over 0.1 eV below the usual search's lowest in 1 of those cases. In one its lowest site was 1.6 eV (20%) higher.", "In 15 random cases on flat metals, two more layers with a finer k-mesh and more vacuum changed barriers by a mean of 0.01 eV (2% of their mean size) and at most 0.03 eV, and adsorption energies by a mean of 0.04 eV (1% or less of their mean size) and at most 0.14 eV. In 1 case the larger cell gave no barrier. In one more the two cells' lowest sites were unlike structures, 2.8 eV apart.", "In 11 random cases on flat metals, a wider cell changed barriers by a mean of 0.01 eV (3% of their mean size) and at most 0.07 eV, and adsorption energies by a mean of 0.04 eV (1% of their mean size) and at most 0.11 eV. In one more the two cells' lowest sites were unlike structures, 1.1 eV apart."], "meanings": "An adsorption energy is from the clean slab and the free atom, and is negative where the atom binds. A barrier for hopping is the highest saddle on the lowest route that was found from the adatom's lowest site to a copy of it, less that site's energy. A structure counts as rearranged, and not as a site, if an atom of the slab has left its place, or if the adatom lies over 2 Å below where it would touch the slab from above (by covalent radii). In an exchange the adatom takes a surface atom's place, and that atom becomes the adatom. Its barrier also counts from the lowest site.", "doubts": ["Some of these results are doubtful; see the notes after them."], "energies_eV": {"barrier for hopping, in the easiest direction": {"r²SCAN+rVV10": 0.18, "PBEsol": 0.08, "RPBE": 0.125}, "barrier for hopping, in any other direction": {"r²SCAN+rVV10": 1.423, "PBEsol": 1.743, "RPBE": 1.44}, "barrier for exchange with a surface atom": {"r²SCAN+rVV10": 0.19, "PBEsol": 0.08, "RPBE": 0.086}, "adsorption energy": {"r²SCAN+rVV10": -3.922, "PBEsol": -4.673, "RPBE": -3.592}, "adsorption energy in the rearranged structure": {"r²SCAN+rVV10": -4.072}}, "agreement_between_methods": ["The barrier for hopping spans 0.100 eV among these 3 methods, or 78% of their mean size.", "The adsorption energy spans 1.081 eV among these 3 methods, or 27% of their mean size.", "Of the easiest hop and exchange, exchange is lower in RPBE, while the two lie within 0.02 eV in r²SCAN+rVV10 and PBEsol.", "They agree on the sign of each energy that more than one of them gives."], "rates_per_second": {"about": "At 25, 100, 250 and 400 °C, for crossing one copy of that saddle from the site that its barrier counts from, by transition-state theory with no tunnelling or recrossing. Every method takes r²SCAN+rVV10's prefactors, which treat the adatom alone, on a held slab, as a quantum harmonic oscillator. The prefactors haven't been checked against measurements, and an error of 0.1 eV in a barrier changes a rate 49-fold at 25 °C and 5.6-fold at 400 °C.", "hopping, in the easiest direction": {"prefactor": "2.7e12, 2.7e12, 2.7e12, 2.7e12 (from vibrations of 2.9, 5.3 and 5.7 THz at the site, and 5.4 and 6.1 THz across the saddle)", "note": "The barrier is under 3 kT from 100 °C in PBEsol, and from 250 °C in RPBE. The motion is then no longer by separate hops, and the rate is only a scale.", "r²SCAN+rVV10": "2.5e9, 1.0e10, 5.0e10, 1.2e11", "PBEsol": "1.2e11, 2.2e11, 4.6e11, 6.8e11", "RPBE": "2.1e10, 5.5e10, 1.7e11, 3.1e11", "fastest_over_slowest": "49, 22, 9.2, 5.6"}, "hopping, in any other direction": {"prefactor": "5.8e12, 5.7e12, 5.7e12, 5.6e12 (from vibrations of 2.9, 5.3 and 5.7 THz at the site, and 2.8 and 5.7 THz across the saddle)", "r²SCAN+rVV10": "5.1e-12, 3.5e-7, 1.1e-1, 1.3e2", "PBEsol": "2.0e-17, 1.6e-11, 9.2e-5, 5.0e-1", "RPBE": "2.6e-12, 2.0e-7, 7.6e-2, 9.3e1", "fastest_over_slowest": "2.6e5, 2.1e4, 1.2e3, 2.5e2"}, "exchange with a surface atom": {"prefactor": "2.7e12, 2.7e12, 2.7e12, 2.7e12 (assumed to be that for hopping in the easiest direction, so these rates may be tenfold off or more)", "note": "The barrier is under 3 kT from 100 °C in PBEsol and RPBE. The motion is then no longer by separate hops, and the rate is only a scale.", "r²SCAN+rVV10": "1.7e9, 7.3e9, 4.0e10, 1.0e11", "PBEsol": "1.2e11, 2.2e11, 4.6e11, 6.8e11", "RPBE": "9.5e10, 1.9e11, 4.0e11, 6.1e11", "fastest_over_slowest": "72, 31, 11, 6.7"}}, "routes_in_r²SCAN+rVV10": {"barrier for hopping, in the easiest direction": "The route runs along the close-packed rows. On the corrected potential the route has 1 move, of 2.4 Å, and advances by (-2.4, 0.0) Å.", "barrier for hopping, in any other direction": "The route runs across the close-packed rows. On the corrected potential the route has 1 move, of 3.5 Å, and advances by (0.0, -3.5) Å.", "barrier for exchange with a surface atom": "On the corrected potential the Cu atom that is pushed out ends 4.4 Å from where the adatom was, across the close-packed rows."}, "sites_and_saddles_in_r²SCAN+rVV10": {"lowest site": {"place": "a hollow of the trough", "nearest_neighbours_A": "1 Cu at 2.52, 4 Cu at 2.56", "height_over_the_clean_slab's_outermost_atom_A": 1.32, "most_displaced_atom_of_the_slab": "Cu, by 0.13 Å", "adatom's_Bader_charge_e": 1.05, "adatom's_Hirshfeld_moment_muB": 1.56, "cell's_moment_muB": 1.61, "change_in_the_work_function_eV": -0.52, "atoms_around_the_adatom_A": "Ti 0.00 0.00 0.00; Cu 0.00 0.00 -2.52; Cu 1.22 1.85 -1.28; Cu 1.22 -1.85 -1.28; Cu -1.22 1.85 -1.28; Cu -1.22 -1.85 -1.28; Cu 2.42 0.00 -2.41; Cu -2.43 0.00 -2.40"}, "saddle of the hop in the easiest direction": {"energy_over_the_lowest_site_eV": 0.18, "place": "a long bridge, in the trough", "nearest_neighbours_A": "2 Cu at 2.39, 2 Cu at 2.66", "height_over_the_clean_slab's_outermost_atom_A": 1.28, "most_displaced_atom_of_the_slab": "Cu, by 0.33 Å", "adatom's_Bader_charge_e": 1.06, "adatom's_Hirshfeld_moment_muB": 1.52, "cell's_moment_muB": 1.39, "change_in_the_work_function_eV": -0.51, "adatom's_rough_share_of_the_motion_along_the_path": 0.9, "atoms_around_the_adatom_A": "Ti 0.00 0.00 0.00; Cu 0.00 2.05 -1.23; Cu 0.00 -2.05 -1.23; Cu 1.19 0.00 -2.38; Cu -1.20 0.00 -2.38; Cu 2.39 1.74 -1.20; Cu 2.39 -1.74 -1.20; Cu -2.40 -1.74 -1.20; Cu -2.40 1.75 -1.20; Cu 0.00 -1.72 -3.78; Cu 0.00 1.72 -3.78"}, "saddle of the hop in another direction": {"energy_over_the_lowest_site_eV": 1.423, "place": "a short bridge, on a row", "nearest_neighbours_A": "2 Cu at 2.42", "height_over_the_clean_slab's_outermost_atom_A": 2.02, "most_displaced_atom_of_the_slab": "Cu, by 0.06 Å", "adatom's_Bader_charge_e": 0.76, "adatom's_Hirshfeld_moment_muB": 2.22, "cell's_moment_muB": 2.4, "change_in_the_work_function_eV": -0.75, "adatom's_rough_share_of_the_motion_along_the_path": 0.93, "atoms_around_the_adatom_A": "Ti 0.00 0.00 0.00; Cu 1.25 -0.01 -2.07; Cu -1.27 -0.01 -2.06; Cu -0.01 1.72 -3.22; Cu -0.01 -1.74 -3.23; Cu 1.21 3.42 -1.99; Cu 1.21 -3.43 -1.99; Cu -1.23 3.42 -1.99; Cu -1.23 -3.43 -1.99; Cu 3.65 -0.01 -1.99; Cu -3.67 -0.01 -1.99"}, "saddle of the exchange": {"energy_over_the_lowest_site_eV": 0.19, "nearest_neighbours_A": "2 Cu at 2.46, 1 Cu at 2.53, 1 Cu at 2.67, 1 Cu at 2.80, 1 Cu at 2.89", "height_over_the_clean_slab's_outermost_atom_A": 1.18, "most_displaced_atom_of_the_slab": "Cu, by 0.87 Å", "adatom's_Bader_charge_e": 1.09, "adatom's_Hirshfeld_moment_muB": 1.4, "cell's_moment_muB": 1.36, "change_in_the_work_function_eV": -0.37, "adatom's_rough_share_of_the_motion_along_the_path": 0.39, "atoms_around_the_adatom_A": "Ti 0.00 0.00 0.00; Cu -0.52 2.10 -1.18; Cu -0.51 -2.29 -0.76; Cu 0.72 0.18 -2.42; Cu 1.85 -1.57 -1.11; Cu -1.67 0.16 -2.25; Cu 1.89 1.88 -1.12; Cu -2.84 -1.59 -1.09; Cu -2.91 1.93 -1.13; Cu 3.16 0.17 -2.32; Cu -0.49 -1.52 -3.70; Cu 0.75 -3.28 -2.48; Cu -0.50 1.92 -3.70"}, "end of the exchange": {"nearest_neighbours_A": "1 Cu at 2.51, 1 Cu at 2.54, 1 Cu at 2.56, 1 Cu at 2.58, 1 Cu at 2.59, 1 Cu at 2.66, 1 Cu at 2.71, 1 Cu at 2.85", "height_over_the_clean_slab's_outermost_atom_A": 0.35, "most_displaced_atom_of_the_slab": "Cu, by 2.61 Å, with its neighbours 1 Cu at 2.37, 1 Cu at 2.40, 1 Cu at 2.42, 1 Cu at 2.52, 1 Ti at 2.58 Å", "place": "in the place of the atom that it pushed out", "adatom's_Bader_charge_e": 1.25, "adatom's_Hirshfeld_moment_muB": 1.22, "cell's_moment_muB": 1.5, "change_in_the_work_function_eV": -0.09, "atoms_around_the_adatom_A": "Ti 0.00 0.00 0.00; Cu 2.48 -0.11 -0.38; Cu -2.52 -0.03 -0.33; Cu 1.21 1.59 -1.60; Cu -1.56 -1.88 0.85; Cu -1.26 1.60 -1.60; Cu 1.19 -1.84 -1.52; Cu -1.25 -1.84 -1.54; Cu -0.03 -0.14 -2.84; Cu -0.03 3.25 -0.34; Cu -0.06 -3.56 -0.27; Cu 2.42 -0.15 -2.89; Cu -2.48 -0.15 -2.88; Cu 2.40 3.28 -0.34; Cu -2.47 3.29 -0.35"}}, "in_the_other_searches": {"RPBE": {"lowest site": {"place": "a hollow of the trough", "nearest_neighbours_A": "1 Cu at 2.54, 4 Cu at 2.58", "size_of_the_adatom's_moment_muB": 1.39}, "saddle of the easiest hop": {"place": "a long bridge, in the trough", "nearest_neighbours_A": "2 Cu at 2.42, 2 Cu at 2.65", "size_of_the_adatom's_moment_muB": 1.2}}}, "clean_surface": {"work_function_eV": {"r²SCAN+rVV10": 4.35, "PBEsol": 4.4, "RPBE": 4.12}, "top_layer's_d_band_centre_from_the_Fermi_level_eV": {"r²SCAN+rVV10": {"Cu": -2.53}}}, "free_atom": {"moment_muB": {"r²SCAN+rVV10": 4.0, "PBEsol": 4.0, "RPBE": 3.7}, "note": "Each is that method's lowest state, while the real atom has 2 unpaired electrons (by ASE's table)."}, "notes_on_the_results": {"doubts": ["The search met a structure in which the atom has gone beneath the surface, or displaced or reacted with its atoms, and which is 0.15 eV lower in r²SCAN+rVV10 and 0.39 eV lower in RPBE. So any barriers are those of a metastable adatom. In r²SCAN+rVV10 that structure is the exchange's end."]}, "run_times": ["r²SCAN+rVV10 relaxation of a bulk metal in the DFT code (1 atoms): 8 s on 8 vCPUs (AMD EPYC).", "r²SCAN+rVV10 relaxation of a clean slab (84 atoms): 511 s on 16 vCPUs (AMD EPYC).", "search for sites and paths on the learned potential PET-MAD-S v1.6.0 (85 atoms): 312 s on 8 vCPUs (AMD EPYC).", "r²SCAN+rVV10 single points that steer the search in the DFT code, 3 runs (85 atoms): 20 to 22 s each on one H100.", "search for sites and paths on the learned potential PET-OMat-S v1.0.0, corrected to the DFT points so far, 5 runs (85 atoms): 127 to 402 s each on 8 vCPUs (AMD EPYC, Intel Xeon).", "r²SCAN+rVV10 points that settle a minimum, and its search for lower states, in the DFT code, 2 runs (85 atoms): 38 to 45 s each on one H100.", "r²SCAN+rVV10 points that settle a saddle, and its search for lower states, in the DFT code, 4 runs (85 atoms): 60 to 83 s each on one H100.", "r²SCAN+rVV10 single point of a clean slab, with the search for lower states, in the DFT code (84 atoms): 800 s on 16 vCPUs (AMD EPYC).", "r²SCAN+rVV10 states of a free atom in the DFT code (1 atoms): 146 s on 8 vCPUs (AMD EPYC).", "r²SCAN+rVV10 single points for the adatom's vibrations in the DFT code, 3 runs (85 atoms): 44 to 60 s each on one H100.", "PBEsol relaxation of a bulk metal in the DFT code (1 atoms): 7 s on 8 vCPUs (AMD EPYC).", "PBEsol relaxation of a clean slab, 2 runs (84 atoms): 38 to 407 s each on 16 vCPUs (Intel Xeon).", "PBEsol single point of a clean slab, with the search for lower states, in the DFT code (84 atoms): 238 s on 16 vCPUs (AMD EPYC).", "PBEsol states of a free atom in the DFT code (1 atoms): 24 s on 8 vCPUs (AMD EPYC).", "PBEsol points that settle a minimum, and its search for lower states, in the DFT code (85 atoms): 33 s on one H100.", "PBEsol points that settle a saddle, and its search for lower states, in the DFT code, 4 runs (85 atoms): 44 to 58 s each on one H100.", "RPBE relaxation of a bulk metal in the DFT code (1 atoms): 6 s on 8 vCPUs (AMD EPYC).", "RPBE relaxation of a clean slab, 2 runs (84 atoms): 22 to 521 s each on 16 vCPUs (AMD EPYC, Intel Xeon).", "RPBE single point of a clean slab, with the search for lower states, in the DFT code (84 atoms): 299 s on 16 vCPUs (AMD EPYC).", "RPBE states of a free atom in the DFT code (1 atoms): 65 s on 8 vCPUs (AMD EPYC).", "RPBE points that settle a minimum, and its search for lower states, in the DFT code, 2 runs (85 atoms): 33 to 34 s each on one H100.", "RPBE points that settle a saddle, and its search for lower states, in the DFT code, 6 runs (85 atoms): 41 to 74 s each on one H100.", "RPBE single points that steer the search in the DFT code (85 atoms): 13 s on one H100."]}